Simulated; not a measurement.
{"title": "Selective deposition: Hf(NMe₂)₄ [tetrakis(dimethylamido)hafnium] on a layer of the inhibitor Hacac [acetylacetone (enol)] on a disordered RuO₂ layer on Ru(0001), with 3.8 OH per nm² (a model of ruthenium's native oxide)", "layer": {"each_molecule_binds_by": "Hacac + OH* → C₅H₇O₂* + H₂O", "molecules_in_the_full_cell": 4, "molecules_per_nm2": 2.5, "note": "The layer is taken as given here, whether or not it would form and last at a process's temperature."}, "notation": "A star marks what is bound to the surface, and an inhibitor's group is written as its formula in square brackets.", "series": [{"series": "Selective deposition: Hf(NMe₂)₄ [tetrakis(dimethylamido)hafnium] on a layer of Hacac [acetylacetone (enol)] on each surface", "what_changes": "the surface"}, {"series": "Selective deposition: each precursor on a layer of Hacac [acetylacetone (enol)] on a disordered RuO₂ layer on Ru(0001), with 3.8 OH per nm² (a model of ruthenium's native oxide)", "what_changes": "the precursor"}, {"series": "Selective deposition: Hf(NMe₂)₄ [tetrakis(dimethylamido)hafnium] on a layer of each inhibitor on a disordered RuO₂ layer on Ru(0001), with 3.8 OH per nm² (a model of ruthenium's native oxide)", "what_changes": "the inhibitor"}], "method": {"slab": "The slab has 3 atomic layers of the metal, of which the lowest is held at the bulk's places, under 16 formula units of RuO₂ that a learned potential cooled from 1400 K. r²SCAN+rVV10 chose the places of three split water molecules, and then relaxed shaken forms and the potential's annealed ones, until 60 further shakes gained under 0.02 eV. Learned potentials proposed the layer's packing. For this record DFT relaxed all but the 25 held atoms of the slab's 180 (Ru₉₁C₂₀H₃₀O₃₉), in a periodic cell of 13.49 by 13.49 Å at 120° (1.57 nm²) that is 30 Å high. Those atoms and that height are the full layer's.", "dft": "Plane-wave PAW DFT, with a cutoff of 540 eV (around which the plane waves fade out), the single k-point (0.25, 0.25), Gaussian smearing of 0.2 eV and a dipole correction. Each gas is one molecule in a box, at the same cutoff. Structures were converged on r²SCAN+rVV10's own forces, to 0.05 eV/Å, or at worst 0.1, unless a doubt says otherwise, by our optimiser, in which a learned potential only chooses the next point. Each energy is then a single point with a search for lower electronic states, magnetic ones included. The values in optB88-vdW and rev-vdW-DF2 are such single points on r²SCAN+rVV10's structures, and not those methods' own minima or saddles.", "search": "The structures were proposed by the potential PET-MAD (PET-MAD-S 1.6, learned from r²SCAN without spin), with D3(BJ) added. For binding, the whole precursor was dropped on the layer from up to 26 starts, and the lowest were briefly annealed with the layer. A reaction's own start counts as bound too, unless the potential's way in to it has a hump that would hinder it. A lower start behind such a hump is noted, or listed as a reaction if it binds by over 1.8 eV. Each search's energies count from the lowest, in DFT, of a few forms of the layer alone, among them any lower one that it had itself made. These reactions were searched, unless a note says otherwise: the sort that is fastest on the clean face and up to two others, at the roomiest places that the layer leaves, and the likeliest of a few sorts of attack on the inhibitor. For each, the precursor was lowered into the layer from up to 26 starts, held with its bonds half made, and annealed. The lowest structures were climbed to saddles, or scanned along those bonds. Where the top was low, the precursor was also drawn back out by stages, to look for a higher point on its way in. DFT then converged the best path's top and its products, but didn't follow the path between them. A saddle has a negative curvature in DFT along the reacting bonds, and may have soft unstable motions besides. Where none was reached, the top is a structure that springs held, without the springs' energy, which can lie above or below the true saddle. Where the way in has a top too, the values are for the one whose free energy at 500 K is estimated to be higher, and each rate takes whichever is higher by its own method and temperature. A second learned potential also annealed some of the best structures, and its structure is used where DFT found that clearly lower. A lower pose or path, or another reaction altogether, may exist.", "warnings": "The optimiser's points go through the program's interface for dynamics, which can warn of a trajectory's energy whenever the search jumps to an unrelated structure. A real change of electronic state at a given structure shows against its single point, and is then listed as a doubt.", "states": "All of these are r²SCAN+rVV10's, unless a key names another method. An atom's number is its place in the cell, and a bonded neighbour is any atom within about 1.3 times the sum of the covalent radii, which at a saddle can be a mere contact. Energies count from the surface before the step, with any arriving gas far away. Atoms' moments are Hirshfeld's. The dipole is the whole cell's, and is positive where its positive end is on top. The room above a site is the mean distance to the inhibitors' nearest heavy atom from points 1.5, 3 and 4.5 Å above it, each counted up to 6 Å. Positions are those of the precursor and the atoms that hold it, with the vacuum along +z.", "rates": "Rates are by transition-state theory, from each named method's energies on r²SCAN+rVV10's structures, with a value for each temperature. The spread is the range of the methods' logarithms. rev-vdW-DF2 and optB88-vdW are close kin, so their agreement shows little. Gases are ideal, with their translation, rigid rotation, symmetry number and spin. Estimated vibrations come from a rule of ours, which turns a gas's rigid motions into soft vibrations and is fitted to calculated ones, so their prefactors are only typical ones. On 919 calculated states, most of them outside that fit, it misses the free energy's thermal part by 12% on average (about 13-fold in a rate at 280 °C), and by far more with bulky ligands, so it's shifted to match a like calculated state where there is one. For a bulky precursor that is bonded or reacting on an insulator's layer, that shift instead comes from fits of ours to how tightly its structure is held, made on about 4,000 calculated states. With each face left out in turn, they miss those states' thermal part by 5% on average (about threefold in a rate at 250 °C). They're less sure in the most crowded states, and at a top that is no saddle. On a conductor's layer the same fits are used, and are less sure, since they were made on insulators. They're corrected there by half of their mean miss on the clean face, for that precursor or else for others. Every site is taken to cover 0.2 nm², to match the calculated one, to ignore its neighbours and to trap each molecule that strikes it while it's empty. Desorption follows from that by detailed balance. “At once” marks a constant over kT/h, about 10¹³ s⁻¹, where this theory fails and no spread is given. A reaction's rate is how fast an unreacted site is converted for good, if that were its only reaction. A product can fall back until its by-product leaves, or until a further step uses it up, which is assumed to take a second. Only the time that a site spends unreacted is counted, so a rate can exceed that step's. The rate includes the wait for a molecule, so it can't exceed the collisions, and methods that all reach that limit may still differ on the barrier. Tunnelling, other conformers and a weakly bound molecule's free gliding are left out, so the spread isn't the whole error. These are single steps on an ideal face, and not rates of growth."}, "known_errors": ["A second check judged r²SCAN+rVV10's mean errors by pass marks that we fixed beforehand. Its measurements are mostly of small molecules, and its desorptions mostly of weakly bound ones, near 200 K. The 55 free-energy barriers to desorption from metals were 22% off, mostly too high, which passes, but is no better than guessing one value for all (rev-vdW-DF2 was 30% off, mostly too low, and misses). Without Au and Ag r²SCAN+rVV10's error is 32%, which would miss. The 31 on bare oxides and graphite were 18% off, which passes (rev-vdW-DF2 was 29% off, and misses). The 20 prefactors of desorption were 1.5 decades off, mostly too high, which only just passes, but is no better than guessing one value for all. The 16 free-energy barriers to a first reaction on metals were 26% off, mostly too low, which misses (rev-vdW-DF2 was 26% off, mostly too low, and misses). The 14 free-energy barriers to a layer's decomposition on metals were 51% off, mostly too high, which misses, and is no better than guessing one value for all (rev-vdW-DF2 was 50% off, and misses). The worst was four times too high, in a perfect layer that left its fragments no free site, and 3 more layers gave no value. The 10 chances that a precursor reacts at a collision were 4.2 decades off, too high in 8, which misses, and is no better than guessing one value for all (rev-vdW-DF2 was 4.0 decades off, too high in 8, and misses). About half of those references are our estimates from the dose that saturates a face, whereas the calculation is for its best site. The 12 chances that H₂ or CH₄ reacts at a collision with a metal were 1.6 decades off, too high in 12, which passes (rev-vdW-DF2 was 1.0 decades off, too high in 10, and passes). The 43 full layers' densities were 27% off, which misses. On metals the outcome was right for 42 of 43 molecules that react on heating, and 18 of 27 that leave whole, which misses. Another 5 of its slowest cases hadn't ended. No rate was checked for a precursor of Mo, Ru or Hf, on a native oxide, or for any precursor on a layer.", "The layer is one packing in a small periodic cell, on an ideal slab, and a missing molecule repeats in every cell. A real layer has a range of gaps, and boundaries and dirt, and can spread aside to make room. A co-reactant can also change it, as by hydrolysing a silane's remaining ligands. So these numbers don't say whether a real film grows. No barrier in a layer has been checked against a measurement.", "Forty cases on layers were searched again, from another seed and with twice the effort. In r²SCAN+rVV10, 76 bound states moved by 0.06 eV on average (5% of the binding), and three were lower by 0.2 to 0.9 eV. 126 reactions' tops moved by 0.15 eV (13% of their mean distance from the gas's level): 12 were lower by 0.2 to 1.3 eV, and 14 higher by 0.2 to 1.0. Both searches share their potentials and their rules for sites, and can miss the same path.", "Outside the rates, energies are electronic ones, extrapolated to no smearing, with no zero-point, thermal or entropy terms and no spin–orbit coupling. They hold for this slab and coverage, and the slab's size wasn't varied for this case.", "These are calculated steps on ideal slabs, and no forecast of whether or where a film grows, even where the methods agree. A rule that we built on such steps called 22 of 50 published cases of selective deposition rightly (44%), where always saying “no selectivity” gets 25."], "on_the_full_layer": {"the_layer_alone": {"room_above_the_roomiest_site_Å": 3.9, "moments_muB": {"cell": -2.28}, "work_function_eV": 3.94, "cell's_moment_by_method_muB": {"r²SCAN+rVV10": 2.3, "rev-vdW-DF2": 0.0, "optB88-vdW": 0.0}, "dipole_e_Å": 1.15}, "binding": {"doubts": ["Some of these results are doubtful; see the notes after them."], "value": {"quantity": "adsorption energy of the whole precursor, which is negative where it binds", "eV": {"r²SCAN+rVV10": -1.53, "optB88-vdW": -1.72, "rev-vdW-DF2": -1.14}, "agreement": "The slab's 3 methods with dispersion agree on the sign, and span 0.58 eV, or 38% of r²SCAN+rVV10's value."}, "held_by": "bonding of its Hf to an inhibitor's O", "shortest_distances_Å": {"its Hf to an inhibitor's O": 2.1}, "height_of_its_Hf_above_the_undisturbed_layer's_highest_heavy_atom_Å": -0.4, "bader_charge_of_the_bound_molecule_e": 0.77, "notes": ["In optB88-vdW the atoms' moments differ much from r²SCAN+rVV10's in the bound precursor and the layer alone.", "In rev-vdW-DF2 the atoms' moments differ much from r²SCAN+rVV10's in the bound precursor and the layer alone."], "notes_on_the_results": {"doubts": ["The single point of the bound precursor lies 0.10 eV above the run that made its structure, so the two are probably in different electronic states.", "The program warned of the electronic state or energy of the bound precursor (lower energy magnetic state)."]}}, "reactions": [{"sort": "exchange of its NMe₂ with the face's O–H", "equation": "O–H* + Hf(NMe₂)₄ → O–Hf(NMe₂)₃* + HNMe₂"}], "not_searched": ["No further reaction was searched, since in the learned potential the precursor reacts freely with the face itself."], "rates": {"celsius": [150, 250, 350], "gas_pressure_Pa": 10, "log10_collisions_with_a_site_per_second": [4.1, 4.1, 4.0], "the_whole_molecule": {"vibrations": "estimated", "entropy_of_adsorption_J_per_mol_K_at_250_C_and_1_bar": -246, "desorption": {"log10_prefactor_per_second_at_250_C": 20.7, "arrhenius_activation_energy_eV_at_250_C": {"r²SCAN+rVV10": 1.45, "rev-vdW-DF2": 1.06, "optB88-vdW": 1.63}, "log10_rate_constant_per_second": {"r²SCAN+rVV10": [3.4, 6.8, 9.0], "rev-vdW-DF2": [8.1, 10.5, 12.1], "optB88-vdW": [1.3, 5.0, 7.5], "spread": [6.8, 5.5, 4.6]}}, "log10_share_of_sites_taken_if_it_did_not_react": {"r²SCAN+rVV10": [-0.1, -2.7, -4.9], "rev-vdW-DF2": [-3.9, -6.4, -8.1], "optB88-vdW": [0.0, -1.0, -3.5], "spread": [3.9, 5.4, 4.6]}}, "reactions": [{"equation": "O–H* + Hf(NMe₂)₄ → O–Hf(NMe₂)₃* + HNMe₂"}]}}, "notes_on_the_results": {"doubts": ["This is one patch of 1.6 nm², whose sites differ from each other and from other patches', and it has many forms of much the same energy. Its thickness and oxygen content were set, and not calculated. In r²SCAN+rVV10 some of its Ru have weak moments, which weren't checked against a measurement."]}, "run_times": ["annealing of the layer with the learned potential PET-MAD and D3(BJ), 2 runs (168 to 180 atoms): 740 to 747 s each on 16 vCPUs (AMD EPYC).", "search for the precursor's poses on the layer with the learned potential PET-MAD and D3(BJ), 2 runs (205 to 217 atoms): 949 to 1,475 s each on 16 vCPUs (AMD EPYC, Intel Xeon).", "search for the precursor's reaction in the layer with the learned potential PET-MAD and D3(BJ), 2 runs (205 to 217 atoms): 3,930 to 4,607 s each on 16 vCPUs (AMD EPYC, Intel Xeon).", "r²SCAN+rVV10 relaxation of a molecule in the DFT code, with the learned potential PET-MAD choosing the steps (37 atoms): 101 s on 16 vCPUs (AMD EPYC).", "r²SCAN+rVV10 single point of a molecule in the DFT code, with a search for lower electronic states (37 atoms): 54 s on 16 vCPUs (AMD EPYC).", "a run of the DFT code that needed more memory, 10 runs (195 to 217 atoms): 2,205 to 10,486 s each on 16 vCPUs (AMD EPYC, Intel Xeon).", "r²SCAN+rVV10 relaxation, with the learned potential PET-MAD choosing the steps, 7 runs (195 to 217 atoms): 1,416 to 9,498 s each on 32 vCPUs (AMD EPYC, Intel Xeon).", "anneals by molecular dynamics, and relaxations with a learned potential, and not DFT, 4 runs (205 to 217 atoms): 152 to 191 s each on one shared H100.", "r²SCAN+rVV10 single point, with a search for lower electronic states, 8 runs (168 to 217 atoms): 885 to 6,677 s each on 16 vCPUs (AMD EPYC, Intel Xeon).", "r²SCAN+rVV10 relaxation, with the learned potential PET-MAD choosing the steps, 2 runs (168 to 180 atoms): 868 to 1,170 s each on 16 vCPUs (AMD EPYC).", "r²SCAN+rVV10 search for a saddle in the DFT code, with the learned potential PET-MAD choosing the steps, 3 runs (205 to 217 atoms): 4,099 to 9,214 s each on 32 vCPUs (AMD EPYC, Intel Xeon).", "r²SCAN+rVV10 single point, with a search for lower electronic states (217 atoms): 7,656 s on 32 vCPUs (Intel Xeon).", "rev-vdW-DF2 single point, with a search for lower electronic states, 9 runs (168 to 217 atoms): 642 to 3,822 s each on 16 vCPUs (AMD EPYC, Intel Xeon).", "optB88-vdW single point, with a search for lower electronic states, 9 runs (168 to 217 atoms): 607 to 2,575 s each on 16 vCPUs (AMD EPYC, Intel Xeon).", "rev-vdW-DF2 single point of a molecule in the DFT code, with a search for lower electronic states (37 atoms): 31 s on 16 vCPUs (AMD EPYC).", "optB88-vdW single point of a molecule in the DFT code, with a search for lower electronic states (37 atoms): 23 s on 16 vCPUs (AMD EPYC).", "r²SCAN+rVV10 relaxation of a molecule in the DFT code, with the learned potential PET-MAD choosing the steps (10 atoms): 20 s on 8 vCPUs (AMD EPYC).", "r²SCAN+rVV10 single point of a molecule in the DFT code, with a search for lower electronic states (10 atoms): 21 s on 8 vCPUs (AMD EPYC).", "rev-vdW-DF2 single point of a molecule in the DFT code, with a search for lower electronic states (10 atoms): 14 s on 8 vCPUs (AMD EPYC).", "optB88-vdW single point of a molecule in the DFT code, with a search for lower electronic states (10 atoms): 15 s on 8 vCPUs (AMD EPYC)."]}